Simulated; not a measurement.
{"formula": "Y2AuGa3", "space_group": "P3m1", "property": "Mössbauer parameters", "of": {"nucleus": "197Au"}, "method": {"name": "r²SCAN", "program": "dft", "known_error": "Those of linear gold(I) were 11 to 38% too small, and those of square-planar gold(III) up to 1.9 mm/s off, most of all where the measured one is near zero."}, "notes": ["Spin–orbit coupling is left out, which can move the gradients at and beside Au. In our tests it moved some heavy elements' by next to nothing, and Bi's in Bi₂Se₃ by over half.", "The line was fitted to shifts from −1.47 to +2.45 mm/s, so one outside that range may be further off."], "structure": {"cell": {"a": 4.442, "c": 7.285}, "sites": [["Y", "1a", 0, 0, 0], ["Y", "1a", 0, 0, 0.4779], ["Au", "1b", "1/3", "2/3", 0.2042], ["Ga", "1b", "1/3", "2/3", 0.7827], ["Ga", "1c", "2/3", "1/3", 0.2685], ["Ga", "1c", "2/3", "1/3", 0.6891]], "relaxed_in": "r²SCAN", "starting_structure": "a calculated one, made by putting other elements into a structure from the Materials Project or the Crystallography Open Database and relaxing it with the learned potential PET-OMat"}, "values": {"sites": {"Au": {"isomer_shift_mm_per_s": null, "quadrupole_splitting_mm_per_s": 2.65, "Vzz_1e21_V_per_m2": 25.0, "asymmetry": 0, "Vzz_axis": "along c"}}}, "ground_state": {"method": "r²SCAN", "program": "dft", "energy_above_hull_meV_per_atom": 29, "magnetic_order": "none"}, "notes_on_the_results": {"notes": ["The parameters are for atoms at rest. Velocities are for the γ ray of 77.3 keV. The splitting has the sign of eQVzz, for the ground level's tabulated quadrupole moment Q of +547 mb (Stone, IAEA, INDC(NDS)-0833, 2021).", "At Au the isomer shift comes out as +4.17 mm/s.", "By Löwdin's projections in the DFT code, Au's d orbitals hold 9.51 electrons, and dxy + dx²−y² − (dxz + dyz)/2 − dz² is −0.07, with z along the axis of Vzz. These counts move charge from anions to cations, so they compare only between sites with like neighbours, and to about 0.03 electron. A positive imbalance makes Vzz more positive, but uneven p orbitals, which aren't counted, often outweigh it.", "The isomer shift is against a source in Pt, from the density at the nucleus by a straight line that is fitted to the measured shifts of 12 sites. It misses those by nearly a fifth of their range, so the shift isn't given as a value."]}, "run_times": {"this_property": ["r²SCAN single point with electric field gradients (6 atoms, 3,600 k-points): 2.0 min on 4 vCPUs (Intel Xeon).", "r²SCAN single point with electric field gradients on a coarser k-mesh as a check (6 atoms, 1,764 k-points): 74 s on 4 vCPUs (Intel Xeon).", "r²SCAN single point (6 atoms, 847 k-points): 26 s on 4 vCPUs (AMD EPYC).", "Together these used 15 vCPU-minutes."]}}